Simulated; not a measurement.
{"material": "amorphous InGaZnO₄", "defect": "interstitial K", "method": "These results are calculated by density functional theory, in the hybrid HSE06 unless a key names another functional. The film is modelled by 6 periodic cells, with no surface, which were chosen from 8 for a low energy and a wide gap. First the learned potential PET-MAD-S 1.6 quenched them from the melt at about 60 K/ps, with springs to keep hot anions from pairing. r²SCAN then aged each by keeping whichever of over 100 local disturbances lowered it, and r²SCAN+rVV10 relaxed it to zero stress. Plain r²SCAN then relaxed its atoms once more. Each site is a random hollow of a cell. The film only relaxes about the defect, and isn't melted or annealed with it, so an impurity that was there during growth may be bonded otherwise. The search can move the defect by a bond or more, and to another place at each charge. Our plane-wave PAW DFT code relaxed each charge at fixed volume and spin, first in r²SCAN (500 eV) from distorted starts and from the neighbouring charges' structures, and then in HSE06 (450 eV) from the best of those, at the k-point (¼, ¼, ¼), with Γ too for the band edges. Spin–orbit coupling and zero-point motion are left out. Charged cells have Kumagai and Oba's correction, and vertical levels that of Gake et al., both in our own code, with the film's dielectric constants from perturbation theory in r²SCAN, at Γ in one to three of its cells.", "known_error": "In our tests, mostly on vacancies, H and main-group guests in oxides and nitrides, a site's thermodynamic level in HSE06 moved by 0.05 eV in VASP at the same structures (root mean square), by 0.2 in a cell four times as large, and by 0.2 with 60% more starts, which moved a mean of six sites by 0.1. Most hardly moved, and a few by 1 eV or more. Those starts moved HSE06's vertical levels by 0.4 eV, and formation energies in both HSE06 and r²SCAN by 0.2, apart from two sites in Si₃N₄. Where we compared them, HSE06's gaps of such cells lay from about 1.5 eV under measured ones (SiO₂ and AlN) to about 1 over (Nb₂O₅), so whether a level near an edge is in a real film's gap isn't settled.", "check_against_measurements": "In HSE06, eleven vertical levels in amorphous oxides were 0.9 eV from measured absorption, photoemission and detrapping energies (root mean square), which misses our bar of 0.6, though an absorption also has the attraction that these leave out. The error in a change was 1.2 eV, against 2.1 for predicting none. HSE06's thermodynamic levels in two silicate glasses failed against redox potentials in melts: under 80% of pairs were in order, and changes were worse than predicting none. A melt compensates each charge and these cells don't, and the errors follow the defect's charge, by about 1 eV for each unit.", "definitions": "A level is the Fermi level at which two relaxed charges are equal in energy, whatever barrier lies between them. A vertical level keeps the atoms of its first charge, and has no attraction between electron and hole. Each method's edges are its own highest filled and lowest empty levels of the same cell with nothing added. They can be tail states, and they and the film's own traps can lie on the miscoordinated atoms that a fast quench leaves. U is the level at which a charge gains an electron less that at which it loses one. It is given only at sites where every carrier is on or beside the defect, and the spin on the K changes in both steps with no bond between anions made or broken, so its mean needn't be the difference of the mean levels. A carrier counts as spread if under about half of it lies in a sphere of 15 atoms' volume. So small a cell can't hold a shallow, hydrogen-like state. A state with no unpaired electron is spin-restricted. Each method has its own state of each charge, which is the lowest that it found, except that one with a spread carrier has to be 0.7 eV lower to count, and one with a carrier trapped elsewhere 0.5 eV. Charges that weren't tried can be lower, as the film itself can trap further carriers. A bond is any contact within 0.45 Å of the covalent radii's sum that no third atom bridges at over 80°. Formation energies have the Fermi level at the method's own valence edge, and exchange atoms with bcc K. They leave out what the glass itself gained, where undoing the defect shows a gain. If the K held all the change, its formal valence would be the charge. An atom's spin or share is that in its Voronoi cell.", "charges_tried": ["+1", "0"], "site": "4 of 6", "place_angstrom": [8.61, 3.21, 3.73], "the_host_cells_atoms_by_number_of_bonds_in_r2scan": {"Ga": {"4": 9, "5": 5, "6": 1}, "In": {"5": 5, "6": 10}, "O": {"3": 24, "4": 36}, "Zn": {"4": 11, "5": 4}}, "structure_before_relaxing_made_from_the_r2scan_host": {"lattice_angstrom": [[10.903, -0.011, -0.027], [-0.012, 10.698, -0.102], [-0.027, -0.1, 10.955]], "positions_angstrom": {"Ga1": [5.69, 5.49, 4.15], "Ga2": [9.83, 1.01, 4.79], "Ga3": [9.52, 4.23, 11.1], "Ga4": [4.11, -0.54, 3.29], "Ga5": [3.78, 9.61, 0.17], "Ga6": [2.34, 6.7, 9.95], "Ga7": [9.78, 8.36, 5.24], "Ga8": [8.16, 7.44, -0.08], "Ga9": [10.02, 4.22, 5.88], "Ga10": [1.46, 1.82, 6.13], "Ga11": [1.55, 4.39, 7.52], "Ga12": [-0.01, 6.71, 0.47], "Ga13": [7.14, 2.9, 5.71], "Ga14": [5.01, 8.21, 5.47], "Ga15": [5.27, 1.11, 8.09], "In16": [8.59, 1.51, 8.51], "In17": [2.72, 9.09, 8.07], "In18": [6.26, 4.55, 12.26], "In19": [7.21, 10.22, 10.59], "In20": [3.75, 6.66, 1.92], "In21": [1.58, 0.93, 1.96], "In22": [7.14, 10.53, 5.3], "In23": [9.68, 1.56, 0.81], "In24": [7.26, 4.57, 8.95], "In25": [11.16, 9.44, 10.3], "In26": [0.88, 8.36, 2.6], "In27": [9.12, 5.59, 3.28], "In28": [4.13, 5.8, 7.1], "In29": [4.2, 4.17, -1.23], "In30": [3.87, 2.98, 3.33], "O31": [9.85, 7.59, 10.16], "O32": [3.21, 2.49, 10.66], "O33": [10.76, 5.06, 7.33], "O34": [8.02, 0.63, 1.49], "O35": [9.54, 3.87, 1.92], "O36": [7.96, 1.67, 4.49], "O37": [6.08, 3.6, 10.45], "O38": [9.01, 0.54, 6.68], "O39": [3.69, 0.23, 8.37], "O40": [5.23, 7.38, 3.78], "O41": [9.3, 10.7, 9.89], "O42": [10.69, 9.85, 1.39], "O43": [1.63, 2.57, 7.81], "O44": [3.7, 7.79, 6.78], "O45": [4.45, 4.93, 2.85], "O46": [3.91, 9.66, 4.97], "O47": [2.21, 10.51, 0.02], "O48": [7.72, 8.63, 1.25], "O49": [5.56, 3.63, 4.93], "O50": [2.52, 4.99, 6.0], "O51": [9.61, 8.48, 7.1], "O52": [2.04, 9.99, 3.12], "O53": [8.32, 4.37, 5.25], "O54": [5.74, 2.71, 2.07], "O55": [2.07, 6.73, 3.03], "O56": [0.3, 5.04, -0.19], "O57": [-0.04, 4.95, 4.36], "O58": [3.71, 8.11, 9.82], "O59": [3.05, 5.4, 11.16], "O60": [10.59, 1.43, 3.07], "O61": [8.25, 6.23, 7.98], "O62": [0.65, 8.06, 4.85], "O63": [8.11, 5.48, 10.88], "O64": [6.79, 0.59, 8.94], "O65": [1.24, 7.59, 8.7], "O66": [5.65, 6.68, 0.85], "O67": [0.68, 2.01, 0.3], "O68": [3.73, 1.06, 2.41], "O69": [1.96, 3.17, 2.44], "O70": [5.79, 6.15, 5.9], "O71": [6.55, 8.85, 6.33], "O72": [7.79, 3.18, 7.49], "O73": [5.41, 5.67, 8.77], "O74": [10.7, 2.55, 5.58], "O75": [2.7, 5.26, 8.66], "O76": [1.02, 10.36, 8.58], "O77": [4.71, 2.93, 8.02], "O78": [8.9, 2.84, 10.13], "O79": [7.13, 5.43, 2.98], "O80": [0.73, 0.15, 5.84], "O81": [7.06, 8.27, 9.62], "O82": [9.15, 9.87, 4.26], "O83": [2.93, 2.13, 5.09], "O84": [6.08, 10.27, 3.39], "O85": [8.66, 7.05, 4.75], "O86": [10.09, 7.01, 2.05], "O87": [5.94, 1.32, 6.31], "O88": [4.17, 8.82, 1.79], "O89": [1.47, 7.77, 0.44], "O90": [5.23, 10.69, 0.02], "Zn91": [7.69, 8.19, 7.76], "Zn92": [10.29, 6.86, 8.16], "Zn93": [1.55, 6.1, 4.72], "Zn94": [0.2, 3.35, 3.21], "Zn95": [1.78, 3.77, 0.58], "Zn96": [10.51, 10.23, 7.29], "Zn97": [5.43, 7.18, 9.97], "Zn98": [4.33, 2.7, 6.2], "Zn99": [8.96, 9.74, 2.29], "Zn100": [1.98, 9.57, 5.04], "Zn101": [7.74, 6.07, 6.13], "Zn102": [6.83, 1.35, 2.84], "Zn103": [2.18, 1.23, 9.48], "Zn104": [4.72, 1.74, 0.7], "Zn105": [6.16, 8.3, 2.34], "K106": [8.61, 3.21, 3.73]}}, "gap_in_hse06_ev": 2.78, "gap_in_r2scan_ev": 1.63, "levels": [{"charges": "+1/0", "above_valence_edge_in_hse06_ev": null, "below_conduction_edge_in_hse06_ev": null, "notes_on_hse06": ["Here there is no value, as a carrier is spread over the cell at charge 0."]}], "states_in_hse06": [{"charge": "+1", "unpaired_electrons": 0, "lowest_of_the_charges_tried_at_fermi_levels": "throughout the gap", "formation_energy_in_r2scan_ev": -2.26, "correction_included_in_hse06_ev": 0.31, "bonds_of_the_added_K": "O at 2.38, O at 2.47, O at 2.52, O at 2.64, O at 2.65, O at 2.89, O at 2.91, O at 3.07 Å", "unpaired_electrons_tried_in_either_method": [0], "starts": {"HSE06": 1, "r²SCAN": 7}, "largest_force_ev_per_angstrom": 0.016, "relaxed_positions_of_atoms_that_moved_over_0.15_angstrom": {"Ga2": [10.0, 0.99, 4.66], "Ga4": [3.96, -0.67, 3.43], "Ga13": [7.19, 2.84, 5.86], "In16": [8.4, 1.52, 8.69], "In18": [6.14, 4.62, 12.2], "In23": [9.82, 1.22, 0.74], "In24": [7.19, 4.71, 8.9], "In25": [11.24, 9.29, 10.27], "In27": [9.17, 5.78, 3.26], "In30": [3.98, 2.89, 3.2], "O35": [9.81, 4.23, 1.94], "O36": [8.19, 1.57, 4.87], "O38": [8.69, 0.24, 7.14], "O46": [3.76, 9.6, 5.08], "O49": [5.69, 3.47, 4.78], "O54": [5.7, 2.64, 1.83], "O60": [10.59, 1.53, 2.95], "O64": [6.48, 0.97, 9.37], "O68": [3.84, 0.92, 2.54], "O70": [5.81, 5.93, 5.93], "O77": [4.65, 3.05, 7.9], "O78": [8.9, 2.65, 10.4], "O80": [0.59, 0.23, 5.86], "O84": [6.01, 10.06, 3.51], "O86": [10.09, 7.17, 2.02], "O88": [4.06, 8.75, 1.91], "O90": [5.34, 10.62, 0.35], "Zn94": [0.33, 3.47, 3.17], "Zn96": [10.41, 10.27, 7.41], "Zn100": [1.83, 9.6, 5.09], "Zn102": [6.07, 0.73, 2.25], "Zn104": [5.2, 1.92, 0.02], "K106": [7.99, 2.83, 2.86]}}, {"charge": "0", "unpaired_electrons": 1, "carriers": "some spread over the cell", "bonds_of_the_added_K": "O at 2.38, O at 2.47, O at 2.52, O at 2.63, O at 2.64, O at 2.88, O at 2.91, O at 3.04 Å", "atoms_with_most_spin": [{"atom": "In17", "spin": 0.06, "from_the_added_atom_angstrom": 8.7, "bonds": "O at 2.07, O at 2.08, O at 2.21, O at 2.21, O at 2.24 Å"}], "unpaired_electrons_tried_in_either_method": [1], "starts": {"HSE06": 3, "r²SCAN": 13}, "largest_force_ev_per_angstrom": 0.022, "relaxed_positions_of_atoms_that_moved_over_0.15_angstrom": {"Ga2": [10.0, 0.99, 4.66], "Ga4": [3.96, -0.66, 3.43], "Ga13": [7.2, 2.86, 5.86], "Ga15": [5.18, 1.23, 8.08], "In16": [8.4, 1.53, 8.7], "In18": [6.15, 4.64, 12.19], "In23": [9.82, 1.23, 0.75], "In24": [7.2, 4.73, 8.9], "In25": [11.24, 9.3, 10.27], "In27": [9.17, 5.79, 3.26], "In30": [3.98, 2.9, 3.2], "O35": [9.81, 4.23, 1.95], "O36": [8.2, 1.58, 4.89], "O38": [8.65, 0.21, 7.17], "O46": [3.77, 9.61, 5.09], "O49": [5.7, 3.47, 4.77], "O52": [1.93, 10.07, 3.19], "O54": [5.71, 2.65, 1.83], "O60": [10.6, 1.55, 2.95], "O64": [6.48, 0.99, 9.38], "O68": [3.85, 0.93, 2.54], "O70": [5.82, 5.92, 5.93], "O77": [4.65, 3.06, 7.9], "O78": [8.9, 2.66, 10.41], "O80": [0.57, 0.24, 5.86], "O84": [6.01, 10.07, 3.52], "O86": [10.1, 7.18, 2.03], "O88": [4.06, 8.76, 1.91], "O90": [5.34, 10.63, 0.35], "Zn94": [0.34, 3.48, 3.19], "Zn96": [10.4, 10.28, 7.41], "Zn98": [4.37, 2.72, 6.05], "Zn100": [1.84, 9.61, 5.13], "Zn102": [6.06, 0.74, 2.24], "Zn104": [5.2, 1.93, 0.01], "K106": [7.99, 2.83, 2.87]}}]}